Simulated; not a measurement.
{"material": "amorphous Si₈₂Zr₁₈ oxide", "family": "silicate glasses and oxynitrides", "design": {"base": "Si", "second": "Zr", "second_percent": 18, "third": null, "third_percent": 0, "fourth": null, "fourth_percent": 0, "nitrogen": 0}, "nominal_atomic_percent": {"O": 66.67, "Si": 27.33, "Zr": 6.0}, "method": "One cell of this glass, which learned potentials quenched from the melt and DFT then relaxed. One cell's values scatter about the glass's. Springs kept the hot anions from pairing. So fast a quench leaves more disorder than a real glass has, and the composition may really crystallise or unmix. VASP then calculated the cells in r²SCAN+rVV10 at one k-point, without spin. A cell counts as relaxed if no force is over 0.15 eV/Å. A learned potential proposes how the ions follow a strain or a field, and directions in which it slides are pinned. That can leave one cell's modulus a fifth too high. The moduli are Voigt's averages, an upper bound. Neighbours are counted within 1.32 times the cation's usual distance to its three nearest anions, and their means are over the cations. The mean bond length averages each kind of bond's median. The formation energy is from the elements' crystals and molecules, whose runs had their own cutoff and k-meshes, with no correction. The electrons' responses are plain r²SCAN's. The spectrum is of independent electrons on a finer mesh, with the empty bands raised by HSE06's shift. Tauc's line is fitted where α is 30,000 to 200,000 per cm, and no gap is given where it ends well below the cells' lowest transitions. The index is at 633 nm, from ε∞ in a finite field, with that spectrum's dispersion.", "check_against_measurements": {"summary": "Against measurements on dense films and bulk glasses of oxides and oxynitrides, this method's mean error, and its root-mean-square error in a change, were: density 1% low and 5% (45 cases); Young's modulus 18% low and 21% (29 cases); index 1% high and 3% (34 cases); dielectric constant κ 3% low and 37% (76 cases); Tauc gap 13% low and 23% (31 cases, and 1 with no value). Over amorphous materials of all sorts, they were 1% high and 2% for 50 bond lengths, and 1% high and 13% for 53 coordination numbers. No formation energy or thermal conductivity was compared.", "properties": {"density": {"bar": "met", "least_change_taken_as_resolved": "12%"}, "Young's modulus": {"bar": "missed, with an error in a change of 21% (23% among films), against a bar of 11% and 64% for predicting no change", "least_change_taken_as_resolved": "26%"}, "refractive index": {"bar": "missed, with an error in a change of 4.1% among films, against a bar of 3.5% and 19% for predicting no change", "least_change_taken_as_resolved": "7%"}, "dielectric constant κ": {"bar": "missed, with an error in a change of 37% (45% among films), against a bar of 15% and 90% for predicting no change", "least_change_taken_as_resolved": "57%"}, "Tauc gap": {"bar": "missed, with an error in a change of 23%, against a bar of 9% and 39% for predicting no change", "least_change_taken_as_resolved": "26%"}, "mean bond length": {"bar": "missed, with an error in a change of 2.7% among films, against a bar of 2% and 22% for predicting no change", "least_change_taken_as_resolved": "4%"}, "mean coordination number": {"bar": "missed, with an error in a change of 13% (15% among films), against a bar of 10% and 69% for predicting no change", "least_change_taken_as_resolved": "17%"}}}, "atoms_in_the_cell": {"O": 66, "Si": 27, "Zr": 6}, "density_g_per_cm3": 2.73, "youngs_modulus_gpa": 61.906, "mean_coordination": 4.273, "mean_bond_length_angstrom": 1.726, "formation_energy_ev_per_atom": -3.076, "bulk_modulus_gpa": 43.156, "shear_modulus_gpa": 24.548, "failures": [], "structure_from_the_learned_potential": {"cubic_cell_side_angstrom": 11.276, "positions_angstrom": {"O": [[7.417, 10.803, 6.503], [9.915, 3.074, 1.241], [5.031, 6.203, 6.502], [1.438, 7.369, 0.928], [4.798, 2.844, 8.407], [8.824, 4.335, 3.3], [11.017, 0.339, 3.643], [7.826, 1.156, 0.012], [9.53, 5.481, 6.315], [9.601, 7.906, 1.393], [7.531, 6.861, 7.427], [7.201, 10.877, 9.167], [3.053, 9.455, 8.418], [0.316, 1.71, 8.305], [10.507, 2.756, 3.944], [8.293, 1.717, 2.661], [3.028, 6.697, 4.453], [6.68, 4.419, 7.582], [2.646, 7.252, 6.961], [3.968, 10.835, 2.688], [10.081, 3.116, 9.932], [5.499, 2.708, 5.901], [5.514, 6.425, 9.007], [7.01, 1.747, 7.775], [5.382, 4.8, 10.997], [3.568, 4.028, 4.727], [1.567, 10.332, 2.278], [10.471, 10.383, 1.293], [7.857, 6.668, 4.04], [5.812, 11.273, 4.5], [3.725, 5.14, 2.28], [4.735, 2.119, 3.439], [10.523, 5.349, 0.123], [10.49, 6.621, 3.613], [3.384, 4.868, 9.241], [2.346, 3.241, 7.432], [0.498, 8.965, 7.81], [5.367, 6.785, 3.714], [0.662, 4.858, 2.709], [2.738, 2.228, 9.777], [0.724, 1.736, 5.801], [9.955, 7.085, 8.437], [8.029, 9.883, 4.033], [3.124, 9.457, 0.382], [1.344, 7.348, 9.283], [6.106, 8.826, 5.472], [2.076, 3.223, 0.759], [0.934, 4.862, 5.513], [9.403, 8.087, 6.039], [9.669, 0.473, 9.626], [6.181, 4.373, 4.045], [6.146, 0.507, 1.887], [3.746, 6.956, 10.874], [3.565, 9.72, 5.953], [6.493, 3.029, 1.26], [8.073, 4.458, 11.065], [1.766, 2.04, 3.448], [8.424, 9.848, 11.128], [3.677, 7.779, 2.125], [2.567, 0.585, 7.294], [5.05, 11.123, 7.696], [10.655, 8.765, 10.384], [0.546, 1.34, 10.877], [6.747, 5.63, 1.793], [2.897, 0.735, 0.633], [10.929, 9.075, 3.565]], "Si": [[2.035, 1.872, 11.188], [1.987, 8.271, 8.064], [5.146, 0.546, 3.152], [4.494, 5.783, 10.079], [0.026, 10.335, 2.693], [2.948, 7.871, 0.674], [3.334, 3.312, 8.791], [9.642, 4.023, 11.205], [6.042, 2.958, 7.394], [9.782, 9.189, 0.425], [10.76, 1.659, 9.693], [7.218, 1.595, 1.43], [9.345, 2.934, 2.745], [6.216, 5.977, 7.615], [1.478, 1.766, 7.21], [3.902, 6.505, 3.055], [9.112, 6.869, 7.048], [2.904, 10.645, 1.482], [0.438, 1.645, 4.22], [6.882, 10.202, 5.092], [11.113, 8.036, 9.031], [8.281, 11.23, 10.305], [5.04, 3.329, 4.495], [6.701, 5.795, 3.409], [6.649, 0.155, 7.768], [3.57, 10.576, 7.326], [6.687, 4.503, 0.634]], "Zr": [[4.403, 7.94, 5.569], [2.259, 3.783, 2.615], [10.343, 4.971, 4.591], [2.64, 5.292, 6.054], [11.114, 6.487, 1.623], [9.184, 8.242, 4.098]]}}, "structure_relaxed_by_dft": {"cubic_cell_side_angstrom": 11.283, "positions_angstrom": {"O": [[7.421, 10.809, 6.51], [9.919, 3.081, 1.236], [5.026, 6.212, 6.499], [1.432, 7.387, 0.92], [4.798, 2.861, 8.408], [8.833, 4.33, 3.31], [11.04, 0.329, 3.65], [7.832, 1.156, 0.013], [9.542, 5.481, 6.335], [9.6, 7.915, 1.41], [7.533, 6.872, 7.429], [7.206, 10.889, 9.176], [3.066, 9.458, 8.418], [0.319, 1.719, 8.311], [10.529, 2.75, 3.93], [8.302, 1.714, 2.658], [3.023, 6.678, 4.449], [6.683, 4.43, 7.575], [2.646, 7.262, 6.955], [3.97, 10.842, 2.69], [10.09, 3.124, 9.937], [5.507, 2.704, 5.906], [5.51, 6.433, 9.005], [7.02, 1.755, 7.782], [5.389, 4.808, 11.0], [3.566, 4.026, 4.733], [1.572, 10.333, 2.269], [10.477, 10.388, 1.302], [7.863, 6.665, 4.048], [5.819, 11.272, 4.504], [3.742, 5.132, 2.279], [4.741, 2.117, 3.447], [10.524, 5.367, 0.129], [10.494, 6.612, 3.631], [3.382, 4.878, 9.255], [2.35, 3.248, 7.435], [0.501, 8.985, 7.821], [5.367, 6.793, 3.711], [0.661, 4.864, 2.704], [2.742, 2.241, 9.791], [0.732, 1.739, 5.801], [9.96, 7.107, 8.442], [8.036, 9.882, 4.042], [3.132, 9.467, 0.378], [1.349, 7.35, 9.281], [6.103, 8.823, 5.492], [2.07, 3.232, 0.773], [0.936, 4.837, 5.515], [9.401, 8.095, 6.031], [9.678, 0.476, 9.635], [6.174, 4.381, 4.052], [6.148, 0.507, 1.894], [3.746, 6.962, 10.885], [3.562, 9.741, 5.95], [6.497, 3.031, 1.263], [8.078, 4.461, 11.073], [1.78, 2.036, 3.445], [8.438, 9.857, 11.134], [3.665, 7.778, 2.13], [2.57, 0.59, 7.307], [5.055, 11.141, 7.7], [10.671, 8.768, 10.403], [0.547, 1.349, 10.886], [6.756, 5.63, 1.797], [2.902, 0.743, 0.636], [10.953, 9.06, 3.558]], "Si": [[2.038, 1.882, 11.202], [1.989, 8.281, 8.064], [5.148, 0.543, 3.16], [4.498, 5.793, 10.085], [0.036, 10.332, 2.697], [2.949, 7.882, 0.672], [3.333, 3.322, 8.798], [9.649, 4.034, 11.209], [6.048, 2.964, 7.399], [9.79, 9.193, 0.432], [10.769, 1.666, 9.698], [7.22, 1.594, 1.431], [9.357, 2.931, 2.743], [6.216, 5.988, 7.611], [1.481, 1.773, 7.214], [3.902, 6.502, 3.052], [9.117, 6.88, 7.051], [2.911, 10.655, 1.478], [0.449, 1.641, 4.221], [6.884, 10.197, 5.104], [11.125, 8.047, 9.04], [8.289, 11.24, 10.311], [5.039, 3.329, 4.504], [6.7, 5.798, 3.414], [6.655, 0.161, 7.775], [3.576, 10.592, 7.33], [6.689, 4.507, 0.635]], "Zr": [[4.387, 7.953, 5.566], [2.263, 3.79, 2.628], [10.344, 4.96, 4.607], [2.638, 5.29, 6.066], [11.126, 6.494, 1.638], [9.191, 8.241, 4.085]]}}, "run_times": ["melt and quench on the learned potential PET-MAD-S 1.6, 4 runs (99 atoms): 9,309 to 10,165 s each on 4 vCPUs (AMD EPYC).", "r²SCAN+rVV10 relaxation in VASP, 6 runs (99 to 102 atoms): 240 to 443 s each on 16 vCPUs (AMD EPYC, Intel Xeon).", "r²SCAN response to a field in VASP, 4 runs (99 atoms): 1,255 to 1,680 s each on 16 vCPUs (AMD EPYC, Intel Xeon).", "r²SCAN response to a field in VASP (again, by damped steps, as the Born charges had missed their sum rule), 3 runs (99 atoms): 1,041 to 1,301 s each on 16 vCPUs (Intel Xeon).", "r²SCAN+rVV10 force constants in VASP, 4 runs (99 atoms): 259 to 692 s each on 16 vCPUs (AMD EPYC, Intel Xeon).", "r²SCAN+rVV10 elastic constants in VASP, 6 runs (99 to 102 atoms): 603 to 1,055 s each on 16 vCPUs (AMD EPYC, Intel Xeon).", "HSE06 levels in VASP, 4 runs (99 atoms): 132 to 212 s each on 16 vCPUs (AMD EPYC, Intel Xeon).", "r²SCAN optical spectrum in VASP, 4 runs (99 atoms): 430 to 635 s each on 16 vCPUs (Intel Xeon).", "melt and quench on the learned potential PET-MAD-S 1.6 (with VASP's single points, to correct its pressure), 2 runs (99 to 102 atoms): 5,628 to 7,734 s each on 4 vCPUs (AMD EPYC)."]}